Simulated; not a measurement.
{"material": "amorphous Sr₀.₇Al₀.₃O₁.₁₅ on GaN", "family": "amorphous insulators on GaN and silicon carbide", "design": {"channel": "GaN", "host": "Sr", "guest": "Al", "share": 0.3, "nitrogen": 0}, "what": "one periodic stack of amorphous Sr₀.₇Al₀.₃O₁.₁₅ and GaN(0001), with two interfaces", "formula": "Al16Ga120Sr37H18N120O70", "method": "Quenched from the melt with the learned potential PET-MAD, and partly relaxed in r²SCAN with the channel's inner planes held. The barriers use this stack's line-up, HSE06 edges for the channel, and dielectric-dependent PBE0 edges for the vibrating glass. The channel is two mirrored halves, whose backs are capped with hydrogen and face each other across a gap.", "check_against_measurements": {"summary": "Barriers for holes were compared with 18 photoemission values from three groups, mostly of simple oxides on GaN. A change of insulator within one group's values was 0.63 eV off, against 1.03 eV for predicting no change, but among the metal oxides alone it was hardly better than predicting no change. Barriers for electrons failed the same check (1.6 eV off, no better than no change), and oxynitrides, the interface's own dipole and the other properties are unchecked.", "properties": {"barrier for holes": {"bar": "missed, with an error in a change of 0.63 eV, where 0.5 was allowed and predicting no change gives 1.03", "least_change_taken_as_resolved": "0.65 eV"}}, "failed": {"barrier for electrons": "an error in a change of 1.63 eV, against a bar of 0.50 and 1.60 for predicting no change"}}, "known_limit": "Against 12 measured cases on GaN and SiC, ten of this method's conduction edges were within about 0.8 eV, as often high as low. MgO's was about 3 eV too low, and that of an oxide of Al and Ti 1.5 eV too high. So a change in the barrier for electrons between insulators was no better than predicting none.", "caveats": ["By our own rule, a cell is partly crystallised if its cations' strongest Bragg peak is over half a perfect crystal's. Glassy ones have 0.15 to 0.4 of it, and some lie between.", "The hybrid's gaps of these glasses can miss those of real films by about 2 eV either way. Silica's is 9.9 eV against a measured 8.9 (Afanas'ev and Stesmans, 2000), and MgO's barriers on GaN are 2.3 eV for holes and 0.1 for electrons, against a measured 1.2 and 2.8 (Supardan and colleagues, 2019)."], "quench_ps": 14.1, "partly_crystallised": false, "strongest_bragg_peak_of_the_cations": 0.189, "barriers_ev": {"electrons": 1.683, "holes": 0.445}, "r2scan_gap_at_one_k_point_ev": 1.759, "largest_force_left_ev_angstrom": 0.08, "structure_from_learned_potential": {"lattice_angstrom": [[9.567, 5.524, 0.0], [-9.567, 5.524, 0.0], [0.0, 0.0, 49.951]], "sites_fractional": [["Ga", 0.0029, 0.5012, 0.5629], ["Ga", 0.1666, 0.836, 0.5544], ["Ga", 0.0064, 0.0, 0.5649], ["Ga", 0.1685, 0.3321, 0.565], ["Ga", 0.3413, 0.6671, 0.5625], ["Ga", 0.3346, 0.1723, 0.5518], ["Ga", 0.5042, 0.5076, 0.5616], ["Ga", 0.6734, 0.8436, 0.561], ["Ga", 0.4856, 0.9934, 0.5636], ["Ga", 0.6724, 0.3325, 0.5628], ["Ga", 0.8335, 0.6666, 0.5648], ["Ga", 0.8349, 0.1673, 0.5613], ["N", 0.1723, 0.6696, 0.5504], ["N", 0.3313, 0.003, 0.5461], ["N", 0.1652, 0.167, 0.5481], ["N", 0.3326, 0.498, 0.5491], ["N", 0.4998, 0.8366, 0.5487], ["N", 0.5063, 0.3382, 0.5498], ["N", 0.672, 0.673, 0.5487], ["N", 0.8438, 0.0051, 0.5493], ["N", 0.6595, 0.1597, 0.5498], ["N", 0.836, 0.501, 0.5494], ["N", 0.9985, 0.8324, 0.5488], ["N", 0.0047, 0.3359, 0.5493], ["Ga", 0.1672, 0.6643, 0.5094], ["Ga", 0.335, 0.9996, 0.5072], ["Ga", 0.1625, 0.1667, 0.5091], ["Ga", 0.3325, 0.4989, 0.5103], ["Ga", 0.5001, 0.8337, 0.51], ["Ga", 0.5046, 0.3375, 0.509], ["Ga", 0.6682, 0.6682, 0.5101], ["Ga", 0.8347, 0.0007, 0.5102], ["Ga", 0.6657, 0.1654, 0.5105], ["Ga", 0.8342, 0.501, 0.5105], ["Ga", 0.9968, 0.8332, 0.5095], ["Ga", 0.001, 0.3336, 0.5104], ["N", 0.0, 0.5, 0.4969], ["N", 0.1667, 0.8333, 0.4969], ["N", 0.0, 0.0, 0.4969], ["N", 0.1667, 0.3333, 0.4969], ["N", 0.3333, 0.6667, 0.4969], ["N", 0.3333, 0.1667, 0.4969], ["N", 0.5, 0.5, 0.4969], ["N", 0.6667, 0.8333, 0.4969], ["N", 0.5, 0.0, 0.4969], ["N", 0.6667, 0.3333, 0.4969], ["N", 0.8333, 0.6667, 0.4969], ["N", 0.8333, 0.1667, 0.4969], ["Ga", 0.0, 0.5, 0.4577], ["Ga", 0.1667, 0.8333, 0.4577], ["Ga", 0.0, 0.0, 0.4577], ["Ga", 0.1667, 0.3333, 0.4577], ["Ga", 0.3333, 0.6667, 0.4577], ["Ga", 0.3333, 0.1667, 0.4577], ["Ga", 0.5, 0.5, 0.4577], ["Ga", 0.6667, 0.8333, 0.4577], ["Ga", 0.5, 0.0, 0.4577], ["Ga", 0.6667, 0.3333, 0.4577], ["Ga", 0.8333, 0.6667, 0.4577], ["Ga", 0.8333, 0.1667, 0.4577], ["N", 0.1667, 0.6667, 0.4449], ["N", 0.3333, 1.0, 0.4449], ["N", 0.1667, 0.1667, 0.4449], ["N", 0.3333, 0.5, 0.4449], ["N", 0.5, 0.8333, 0.4449], ["N", 0.5, 0.3333, 0.4449], ["N", 0.6667, 0.6667, 0.4449], ["N", 0.8333, 1.0, 0.4449], ["N", 0.6667, 0.1667, 0.4449], ["N", 0.8333, 0.5, 0.4449], ["N", 0.0, 0.8333, 0.4449], ["N", 1.0, 0.3333, 0.4449], ["Ga", 0.1667, 0.6667, 0.4057], ["Ga", 0.3333, 1.0, 0.4057], ["Ga", 0.1667, 0.1667, 0.4057], ["Ga", 0.3333, 0.5, 0.4057], ["Ga", 0.5, 0.8333, 0.4057], ["Ga", 0.5, 0.3333, 0.4057], ["Ga", 0.6667, 0.6667, 0.4057], ["Ga", 0.8333, 1.0, 0.4057], ["Ga", 0.6667, 0.1667, 0.4057], ["Ga", 0.8333, 0.5, 0.4057], ["Ga", 0.0, 0.8333, 0.4057], ["Ga", 1.0, 0.3333, 0.4057], ["N", 0.0, 0.5, 0.3929], ["N", 0.1667, 0.8333, 0.3929], ["N", 0.0, 0.0, 0.3929], ["N", 0.1667, 0.3333, 0.3929], ["N", 0.3333, 0.6667, 0.3929], ["N", 0.3333, 0.1667, 0.3929], ["N", 0.5, 0.5, 0.3929], ["N", 0.6667, 0.8333, 0.3929], ["N", 0.5, 0.0, 0.3929], ["N", 0.6667, 0.3333, 0.3929], ["N", 0.8333, 0.6667, 0.3929], ["N", 0.8333, 0.1667, 0.3929], ["Ga", 0.0, 0.5, 0.3537], ["Ga", 0.1667, 0.8333, 0.3537], ["Ga", 0.0, 0.0, 0.3537], ["Ga", 0.1667, 0.3333, 0.3537], ["Ga", 0.3333, 0.6667, 0.3537], ["Ga", 0.3333, 0.1667, 0.3537], ["Ga", 0.5, 0.5, 0.3537], ["Ga", 0.6667, 0.8333, 0.3537], ["Ga", 0.5, 0.0, 0.3537], ["Ga", 0.6667, 0.3333, 0.3537], ["Ga", 0.8333, 0.6667, 0.3537], ["Ga", 0.8333, 0.1667, 0.3537], ["N", 0.1667, 0.6667, 0.3409], ["N", 0.3333, 1.0, 0.3409], ["N", 0.1667, 0.1667, 0.3409], ["N", 0.3333, 0.5, 0.3409], ["N", 0.5, 0.8333, 0.3409], ["N", 0.5, 0.3333, 0.3409], ["N", 0.6667, 0.6667, 0.3409], ["N", 0.8333, 1.0, 0.3409], ["N", 0.6667, 0.1667, 0.3409], ["N", 0.8333, 0.5, 0.3409], ["N", 0.0, 0.8333, 0.3409], ["N", 1.0, 0.3333, 0.3409], ["H", 0.3333, 1.0, 0.3205], ["H", 0.1667, 0.1667, 0.3205], ["H", 0.3333, 0.5, 0.3205], ["H", 0.5, 0.8333, 0.3205], ["H", 0.6667, 0.6667, 0.3205], ["H", 0.6667, 0.1667, 0.3205], ["H", 0.8333, 0.5, 0.3205], ["H", 0.0, 0.8333, 0.3205], ["H", 1.0, 0.3333, 0.3205], ["Ga", 0.0052, 0.496, 0.9971], ["Ga", 0.1635, 0.8267, 0.9971], ["Ga", 0.0001, 0.9974, 0.9987], ["Ga", 0.1708, 0.3322, 0.0], ["Ga", 0.3396, 0.6746, 0.9958], ["Ga", 0.3297, 0.1594, 0.9985], ["Ga", 0.5061, 0.5091, 0.9975], ["Ga", 0.6696, 0.8348, 0.0131], ["Ga", 0.5074, 0.012, 0.9999], ["Ga", 0.6651, 0.3396, 0.9968], ["Ga", 0.8367, 0.6685, 0.01], ["Ga", 0.8359, 0.1715, 0.0015], ["N", 0.1693, 0.6641, 0.0114], ["N", 0.332, 0.9935, 0.0123], ["N", 0.1657, 0.1624, 0.0129], ["N", 0.3377, 0.5059, 0.011], ["N", 0.5031, 0.8384, 0.0132], ["N", 0.4976, 0.3359, 0.0112], ["N", 0.6685, 0.6663, 0.0156], ["N", 0.8371, 0.0028, 0.0146], ["N", 0.6721, 0.1785, 0.0132], ["N", 0.837, 0.5008, 0.0123], ["N", 0.0032, 0.8363, 0.0135], ["N", 0.0046, 0.3345, 0.0134], ["Ga", 0.1668, 0.666, 0.0504], ["Ga", 0.3325, 0.9993, 0.0512], ["Ga", 0.1678, 0.167, 0.0515], ["Ga", 0.3338, 0.5013, 0.0506], ["Ga", 0.4944, 0.8335, 0.0528], ["Ga", 0.4994, 0.333, 0.0505], ["Ga", 0.6644, 0.6626, 0.055], ["Ga", 0.8386, 0.005, 0.0536], ["Ga", 0.6671, 0.1684, 0.0518], ["Ga", 0.8339, 0.4954, 0.0522], ["Ga", 0.0044, 0.8374, 0.0528], ["Ga", 0.0018, 0.3347, 0.0518], ["N", 0.0, 0.5, 0.0648], ["N", 0.1667, 0.8333, 0.0648], ["N", 0.0, 0.0, 0.0648], ["N", 0.1667, 0.3333, 0.0648], ["N", 0.3333, 0.6667, 0.0648], ["N", 0.3333, 0.1667, 0.0648], ["N", 0.5, 0.5, 0.0648], ["N", 0.6667, 0.8333, 0.0648], ["N", 0.5, 0.0, 0.0648], ["N", 0.6667, 0.3333, 0.0648], ["N", 0.8333, 0.6667, 0.0648], ["N", 0.8333, 0.1667, 0.0648], ["Ga", 0.0, 0.5, 0.104], ["Ga", 0.1667, 0.8333, 0.104], ["Ga", 0.0, 0.0, 0.104], ["Ga", 0.1667, 0.3333, 0.104], ["Ga", 0.3333, 0.6667, 0.104], ["Ga", 0.3333, 0.1667, 0.104], ["Ga", 0.5, 0.5, 0.104], ["Ga", 0.6667, 0.8333, 0.104], ["Ga", 0.5, 0.0, 0.104], ["Ga", 0.6667, 0.3333, 0.104], ["Ga", 0.8333, 0.6667, 0.104], ["Ga", 0.8333, 0.1667, 0.104], ["N", 0.1667, 0.6667, 0.1168], ["N", 0.3333, 1.0, 0.1168], ["N", 0.1667, 0.1667, 0.1168], ["N", 0.3333, 0.5, 0.1168], ["N", 0.5, 0.8333, 0.1168], ["N", 0.5, 0.3333, 0.1168], ["N", 0.6667, 0.6667, 0.1168], ["N", 0.8333, 1.0, 0.1168], ["N", 0.6667, 0.1667, 0.1168], ["N", 0.8333, 0.5, 0.1168], ["N", 0.0, 0.8333, 0.1168], ["N", 1.0, 0.3333, 0.1168], ["Ga", 0.1667, 0.6667, 0.156], ["Ga", 0.3333, 1.0, 0.156], ["Ga", 0.1667, 0.1667, 0.156], ["Ga", 0.3333, 0.5, 0.156], ["Ga", 0.5, 0.8333, 0.156], ["Ga", 0.5, 0.3333, 0.156], ["Ga", 0.6667, 0.6667, 0.156], ["Ga", 0.8333, 1.0, 0.156], ["Ga", 0.6667, 0.1667, 0.156], ["Ga", 0.8333, 0.5, 0.156], ["Ga", 0.0, 0.8333, 0.156], ["Ga", 1.0, 0.3333, 0.156], ["N", 0.0, 0.5, 0.1688], ["N", 0.1667, 0.8333, 0.1688], ["N", 0.0, 0.0, 0.1688], ["N", 0.1667, 0.3333, 0.1688], ["N", 0.3333, 0.6667, 0.1688], ["N", 0.3333, 0.1667, 0.1688], ["N", 0.5, 0.5, 0.1688], ["N", 0.6667, 0.8333, 0.1688], ["N", 0.5, 0.0, 0.1688], ["N", 0.6667, 0.3333, 0.1688], ["N", 0.8333, 0.6667, 0.1688], ["N", 0.8333, 0.1667, 0.1688], ["Ga", 0.0, 0.5, 0.208], ["Ga", 0.1667, 0.8333, 0.208], ["Ga", 0.0, 0.0, 0.208], ["Ga", 0.1667, 0.3333, 0.208], ["Ga", 0.3333, 0.6667, 0.208], ["Ga", 0.3333, 0.1667, 0.208], ["Ga", 0.5, 0.5, 0.208], ["Ga", 0.6667, 0.8333, 0.208], ["Ga", 0.5, 0.0, 0.208], ["Ga", 0.6667, 0.3333, 0.208], ["Ga", 0.8333, 0.6667, 0.208], ["Ga", 0.8333, 0.1667, 0.208], ["N", 0.1667, 0.6667, 0.2208], ["N", 0.3333, 1.0, 0.2208], ["N", 0.1667, 0.1667, 0.2208], ["N", 0.3333, 0.5, 0.2208], ["N", 0.5, 0.8333, 0.2208], ["N", 0.5, 0.3333, 0.2208], ["N", 0.6667, 0.6667, 0.2208], ["N", 0.8333, 1.0, 0.2208], ["N", 0.6667, 0.1667, 0.2208], ["N", 0.8333, 0.5, 0.2208], ["N", 0.0, 0.8333, 0.2208], ["N", 1.0, 0.3333, 0.2208], ["H", 0.3333, 1.0, 0.2412], ["H", 0.1667, 0.1667, 0.2412], ["H", 0.3333, 0.5, 0.2412], ["H", 0.5, 0.8333, 0.2412], ["H", 0.6667, 0.6667, 0.2412], ["H", 0.6667, 0.1667, 0.2412], ["H", 0.8333, 0.5, 0.2412], ["H", 0.0, 0.8333, 0.2412], ["H", 1.0, 0.3333, 0.2412], ["Sr", 0.0987, 0.2791, 0.8805], ["O", 0.6853, 0.8906, 0.9104], ["O", 0.7468, 0.9858, 0.6593], ["Sr", 0.4208, 0.5073, 0.7635], ["Al", 0.4243, 0.4304, 0.8784], ["Sr", 0.2849, 0.6386, 0.8575], ["O", 0.025, 0.8318, 0.7207], ["O", 0.5418, 0.7776, 0.6956], ["Sr", 0.7857, 0.2364, 0.7658], ["O", 0.044, 0.9969, 0.6001], ["O", 0.9274, 0.1181, 0.7611], ["O", 0.6489, 0.5482, 0.737], ["Al", 0.3518, 0.6853, 0.6958], ["Al", 0.1843, 0.5793, 0.7941], ["O", 0.77, 0.8293, 0.7578], ["O", 0.3278, 0.2475, 0.7601], ["O", 0.0087, 0.4961, 0.5999], ["Sr", 0.0949, 0.6716, 0.7452], ["Sr", 0.3415, 0.952, 0.9401], ["O", 0.1189, 0.7962, 0.962], ["O", 0.3631, 0.4668, 0.9078], ["Sr", 0.6405, 0.4142, 0.8176], ["O", 0.7148, 0.3864, 0.886], ["O", 0.2953, 0.7856, 0.7132], ["Sr", 0.044, 0.4802, 0.6694], ["O", 0.4325, 0.3358, 0.6438], ["O", 0.5545, 0.5652, 0.963], ["Al", 0.0005, 0.1566, 0.9525], ["Al", 0.5354, 0.6993, 0.6083], ["Al", 0.1727, 0.1866, 0.6828], ["O", 0.5217, 0.5399, 0.5974], ["Sr", 0.9233, 0.4205, 0.8541], ["O", 0.661, 0.8626, 0.5973], ["Sr", 0.8925, 0.6129, 0.9475], ["O", 0.1566, 0.3059, 0.9636], ["O", 0.8454, 0.1472, 0.9656], ["Sr", 0.6466, 0.0155, 0.8741], ["Sr", 0.5289, 0.2782, 0.7329], ["Al", 0.8538, 0.3451, 0.6105], ["O", 0.346, 0.2289, 0.6945], ["O", 0.5473, 0.0355, 0.9643], ["O", 0.6739, 0.3758, 0.961], ["Sr", 0.4417, 0.3321, 0.94], ["Sr", 0.4637, 0.9631, 0.8093], ["Al", 0.7475, 0.6602, 0.7648], ["O", 0.8779, 0.1599, 0.8529], ["O", 0.8399, 0.5944, 0.8468], ["O", 0.3715, 0.7139, 0.96], ["O", 0.3159, 0.4335, 0.8539], ["Sr", 0.9318, 0.8283, 0.6371], ["O", 0.6931, 0.3318, 0.5995], ["O", 0.6245, 0.1262, 0.7295], ["Sr", 0.5146, 0.5268, 0.6947], ["Sr", 0.7246, 0.202, 0.6868], ["Sr", 0.6095, 0.0473, 0.6258], ["O", 0.5961, 0.5593, 0.8705], ["O", 0.1259, 0.0519, 0.6579], ["Sr", 0.1014, 0.0356, 0.7544], ["O", 0.0384, 0.7073, 0.658], ["O", 0.3932, 0.3115, 0.8144], ["O", 0.3252, 0.5415, 0.7176], ["O", 0.9032, 0.6674, 0.7749], ["Sr", 0.6672, 0.4956, 0.6287], ["Sr", 0.188, 0.5062, 0.9352], ["O", 0.0176, 0.9958, 0.8602], ["Al", 0.4697, 0.2504, 0.6694], ["Sr", 0.2096, 0.9084, 0.6864], ["Sr", 0.86, 0.9182, 0.7119], ["Al", 0.2719, 0.3668, 0.8212], ["O", 0.5546, 0.228, 0.7838], ["O", 0.4104, 0.2676, 0.8845], ["O", 0.4009, 0.9681, 0.5971], ["O", 0.552, 0.682, 0.6424], ["O", 0.4657, 0.0979, 0.6587], ["O", 0.1191, 0.2115, 0.8256], ["Sr", 0.0852, 0.3421, 0.7315], ["Sr", 0.8516, 0.6012, 0.6996], ["O", 0.138, 0.3106, 0.6671], ["Sr", 0.6433, 0.7364, 0.8298], ["O", 0.9835, 0.4696, 0.961], ["O", 0.0917, 0.4895, 0.8879], ["O", 0.3644, 0.6674, 0.5994], ["O", 0.6312, 0.3763, 0.684], ["Al", 0.5496, 0.23, 0.881], ["O", 0.9323, 0.4251, 0.7115], ["O", 0.1133, 0.6057, 0.8245], ["O", 0.5336, 0.1589, 0.8488], ["O", 0.7563, 0.7354, 0.6766], ["O", 0.2867, 0.648, 0.6626], ["O", 0.1795, 0.3013, 0.6001], ["O", 0.6271, 0.5948, 0.7923], ["O", 0.965, 0.9869, 0.9626], ["Al", 0.6487, 0.8078, 0.6669], ["O", 0.8601, 0.9447, 0.8113], ["O", 0.8428, 0.6698, 0.6004], ["O", 0.2955, 0.745, 0.7786], ["O", 0.261, 0.022, 0.8004], ["O", 0.654, 0.9871, 0.7831], ["O", 0.5356, 0.1141, 0.9062], ["Al", 0.956, 0.0738, 0.836], ["Sr", 0.7456, 0.244, 0.9359], ["Sr", 0.0141, 0.7615, 0.8152], ["Sr", 0.644, 0.8983, 0.9557], ["Al", 0.7563, 0.5614, 0.878], ["Sr", 0.3104, 0.4622, 0.6344], ["O", 0.5035, 0.83, 0.845], ["Al", 0.3806, 0.1929, 0.7885], ["Sr", 0.976, 0.1484, 0.6314], ["O", 0.844, 0.3077, 0.6442], ["Sr", 0.9221, 0.9299, 0.9048], ["Sr", 0.2837, 0.1255, 0.6187], ["O", 0.8351, 0.1861, 0.5976], ["O", 0.9904, 0.1648, 0.9186], ["O", 0.0731, 0.1322, 0.7121], ["Al", 0.8027, 0.9714, 0.7791], ["Sr", 0.2056, 0.725, 0.6225], ["O", 0.0584, 0.4643, 0.7711], ["Sr", 0.2657, 0.1075, 0.846], ["Sr", 0.5895, 0.6541, 0.918], ["O", 0.8193, 0.6706, 0.9062], ["O", 0.2938, 0.5091, 0.8031], ["Sr", 0.5023, 0.8858, 0.7422], ["O", 0.3223, 0.1305, 0.9629]]}, "structure_after_r2scan": {"lattice_angstrom": [[9.567, 5.524, 0.0], [-9.567, 5.524, 0.0], [0.0, 0.0, 49.951]], "sites_fractional": [["Ga", 0.9986, 0.4971, 0.5631], ["Ga", 0.166, 0.8351, 0.5558], ["Ga", 0.0039, 0.9963, 0.5649], ["Ga", 0.1642, 0.3288, 0.5647], ["Ga", 0.3379, 0.6644, 0.5626], ["Ga", 0.3323, 0.1702, 0.5524], ["Ga", 0.5012, 0.5046, 0.5615], ["Ga", 0.6702, 0.8397, 0.5613], ["Ga", 0.4835, 0.9911, 0.5632], ["Ga", 0.6697, 0.3299, 0.5627], ["Ga", 0.8306, 0.6634, 0.5648], ["Ga", 0.8318, 0.1642, 0.5613], ["N", 0.1688, 0.6668, 0.5506], ["N", 0.3295, 0.0016, 0.546], ["N", 0.163, 0.1643, 0.5481], ["N", 0.3297, 0.4954, 0.549], ["N", 0.4976, 0.8338, 0.5487], ["N", 0.5041, 0.3361, 0.5496], ["N", 0.6692, 0.6703, 0.5487], ["N", 0.8405, 0.0017, 0.5495], ["N", 0.6576, 0.1576, 0.5495], ["N", 0.8334, 0.4983, 0.5493], ["N", 0.9968, 0.8292, 0.5488], ["N", 0.0008, 0.333, 0.5491], ["Ga", 0.1668, 0.6643, 0.5099], ["Ga", 0.3344, 0.9993, 0.5074], ["Ga", 0.1625, 0.1665, 0.5092], ["Ga", 0.3321, 0.4987, 0.5103], ["Ga", 0.5, 0.8334, 0.5101], ["Ga", 0.5041, 0.3371, 0.5092], ["Ga", 0.668, 0.668, 0.5103], ["Ga", 0.8344, 0.0002, 0.5104], ["Ga", 0.6654, 0.1651, 0.5105], ["Ga", 0.834, 0.5008, 0.5106], ["Ga", 0.997, 0.8327, 0.5098], ["Ga", 0.0004, 0.3334, 0.5105], ["N", 0.0, 0.5, 0.4969], ["N", 0.1667, 0.8333, 0.4969], ["N", 0.0, 0.0, 0.4969], ["N", 0.1667, 0.3333, 0.4969], ["N", 0.3333, 0.6667, 0.4969], ["N", 0.3333, 0.1667, 0.4969], ["N", 0.5, 0.5, 0.4969], ["N", 0.6667, 0.8333, 0.4969], ["N", 0.5, 0.0, 0.4969], ["N", 0.6667, 0.3333, 0.4969], ["N", 0.8333, 0.6667, 0.4969], ["N", 0.8333, 0.1667, 0.4969], ["Ga", 0.0, 0.5, 0.4577], ["Ga", 0.1667, 0.8333, 0.4577], ["Ga", 0.0, 0.0, 0.4577], ["Ga", 0.1667, 0.3333, 0.4577], ["Ga", 0.3333, 0.6667, 0.4577], ["Ga", 0.3333, 0.1667, 0.4577], ["Ga", 0.5, 0.5, 0.4577], ["Ga", 0.6667, 0.8333, 0.4577], ["Ga", 0.5, 0.0, 0.4577], ["Ga", 0.6667, 0.3333, 0.4577], ["Ga", 0.8333, 0.6667, 0.4577], ["Ga", 0.8333, 0.1667, 0.4577], ["N", 0.1667, 0.6667, 0.4449], ["N", 0.3333, 1.0, 0.4449], ["N", 0.1667, 0.1667, 0.4449], ["N", 0.3333, 0.5, 0.4449], ["N", 0.5, 0.8333, 0.4449], ["N", 0.5, 0.3333, 0.4449], ["N", 0.6667, 0.6667, 0.4449], ["N", 0.8333, 1.0, 0.4449], ["N", 0.6667, 0.1667, 0.4449], ["N", 0.8333, 0.5, 0.4449], ["N", 0.0, 0.8333, 0.4449], ["N", 1.0, 0.3333, 0.4449], ["Ga", 0.1667, 0.6667, 0.4057], ["Ga", 0.3333, 1.0, 0.4057], ["Ga", 0.1667, 0.1667, 0.4057], ["Ga", 0.3333, 0.5, 0.4057], ["Ga", 0.5, 0.8333, 0.4057], ["Ga", 0.5, 0.3333, 0.4057], ["Ga", 0.6667, 0.6667, 0.4057], ["Ga", 0.8333, 1.0, 0.4057], ["Ga", 0.6667, 0.1667, 0.4057], ["Ga", 0.8333, 0.5, 0.4057], ["Ga", 0.0, 0.8333, 0.4057], ["Ga", 1.0, 0.3333, 0.4057], ["N", 0.0, 0.5, 0.3929], ["N", 0.1667, 0.8333, 0.3929], ["N", 0.0, 0.0, 0.3929], ["N", 0.1667, 0.3333, 0.3929], ["N", 0.3333, 0.6667, 0.3929], ["N", 0.3333, 0.1667, 0.3929], ["N", 0.5, 0.5, 0.3929], ["N", 0.6667, 0.8333, 0.3929], ["N", 0.5, 0.0, 0.3929], ["N", 0.6667, 0.3333, 0.3929], ["N", 0.8333, 0.6667, 0.3929], ["N", 0.8333, 0.1667, 0.3929], ["Ga", 0.0, 0.5, 0.3537], ["Ga", 0.1667, 0.8333, 0.3537], ["Ga", 0.0, 0.0, 0.3537], ["Ga", 0.1667, 0.3333, 0.3537], ["Ga", 0.3333, 0.6667, 0.3537], ["Ga", 0.3333, 0.1667, 0.3537], ["Ga", 0.5, 0.5, 0.3537], ["Ga", 0.6667, 0.8333, 0.3537], ["Ga", 0.5, 0.0, 0.3537], ["Ga", 0.6667, 0.3333, 0.3537], ["Ga", 0.8333, 0.6667, 0.3537], ["Ga", 0.8333, 0.1667, 0.3537], ["N", 0.1667, 0.6667, 0.3409], ["N", 0.3333, 1.0, 0.3409], ["N", 0.1667, 0.1667, 0.3409], ["N", 0.3333, 0.5, 0.3409], ["N", 0.5, 0.8333, 0.3409], ["N", 0.5, 0.3333, 0.3409], ["N", 0.6667, 0.6667, 0.3409], ["N", 0.8333, 1.0, 0.3409], ["N", 0.6667, 0.1667, 0.3409], ["N", 0.8333, 0.5, 0.3409], ["N", 0.0, 0.8333, 0.3409], ["N", 1.0, 0.3333, 0.3409], ["H", 0.3333, 1.0, 0.3205], ["H", 0.1667, 0.1667, 0.3205], ["H", 0.3333, 0.5, 0.3205], ["H", 0.5, 0.8333, 0.3205], ["H", 0.6667, 0.6667, 0.3205], ["H", 0.6667, 0.1667, 0.3205], ["H", 0.8333, 0.5, 0.3205], ["H", 0.0, 0.8333, 0.3205], ["H", 1.0, 0.3333, 0.3205], ["Ga", 0.0033, 0.4949, 0.9971], ["Ga", 0.1599, 0.8248, 0.997], ["Ga", 0.9986, 0.9971, 0.9986], ["Ga", 0.1678, 0.3309, 0.0], ["Ga", 0.3367, 0.6726, 0.9958], ["Ga", 0.3276, 0.1592, 0.998], ["Ga", 0.5035, 0.5067, 0.997], ["Ga", 0.6689, 0.8343, 0.0127], ["Ga", 0.5046, 0.0111, 0.9998], ["Ga", 0.6641, 0.3384, 0.9967], ["Ga", 0.8353, 0.6678, 0.0091], ["Ga", 0.8336, 0.1706, 0.0016], ["N", 0.1674, 0.6634, 0.0115], ["N", 0.3294, 0.9929, 0.0121], ["N", 0.1642, 0.1619, 0.0128], ["N", 0.3359, 0.5043, 0.0109], ["N", 0.5018, 0.8376, 0.013], ["N", 0.4965, 0.3349, 0.0111], ["N", 0.6666, 0.6651, 0.0151], ["N", 0.8362, 0.0024, 0.0147], ["N", 0.6698, 0.1769, 0.0132], ["N", 0.8358, 0.5003, 0.0122], ["N", 0.0013, 0.836, 0.0135], ["N", 0.0024, 0.3336, 0.0135], ["Ga", 0.1665, 0.6659, 0.0504], ["Ga", 0.3321, 0.9992, 0.0509], ["Ga", 0.1676, 0.1669, 0.0514], ["Ga", 0.3334, 0.5009, 0.0504], ["Ga", 0.4942, 0.8335, 0.0525], ["Ga", 0.499, 0.3327, 0.0503], ["Ga", 0.6645, 0.6625, 0.0545], ["Ga", 0.8384, 0.0049, 0.0534], ["Ga", 0.6667, 0.1684, 0.0517], ["Ga", 0.8338, 0.4957, 0.0519], ["Ga", 0.004, 0.8371, 0.0526], ["Ga", 0.0015, 0.3346, 0.0518], ["N", 0.0, 0.5, 0.0648], ["N", 0.1667, 0.8333, 0.0648], ["N", 0.0, 0.0, 0.0648], ["N", 0.1667, 0.3333, 0.0648], ["N", 0.3333, 0.6667, 0.0648], ["N", 0.3333, 0.1667, 0.0648], ["N", 0.5, 0.5, 0.0648], ["N", 0.6667, 0.8333, 0.0648], ["N", 0.5, 0.0, 0.0648], ["N", 0.6667, 0.3333, 0.0648], ["N", 0.8333, 0.6667, 0.0648], ["N", 0.8333, 0.1667, 0.0648], ["Ga", 0.0, 0.5, 0.104], ["Ga", 0.1667, 0.8333, 0.104], ["Ga", 0.0, 0.0, 0.104], ["Ga", 0.1667, 0.3333, 0.104], ["Ga", 0.3333, 0.6667, 0.104], ["Ga", 0.3333, 0.1667, 0.104], ["Ga", 0.5, 0.5, 0.104], ["Ga", 0.6667, 0.8333, 0.104], ["Ga", 0.5, 0.0, 0.104], ["Ga", 0.6667, 0.3333, 0.104], ["Ga", 0.8333, 0.6667, 0.104], ["Ga", 0.8333, 0.1667, 0.104], ["N", 0.1667, 0.6667, 0.1168], ["N", 0.3333, 1.0, 0.1168], ["N", 0.1667, 0.1667, 0.1168], ["N", 0.3333, 0.5, 0.1168], ["N", 0.5, 0.8333, 0.1168], ["N", 0.5, 0.3333, 0.1168], ["N", 0.6667, 0.6667, 0.1168], ["N", 0.8333, 1.0, 0.1168], ["N", 0.6667, 0.1667, 0.1168], ["N", 0.8333, 0.5, 0.1168], ["N", 0.0, 0.8333, 0.1168], ["N", 1.0, 0.3333, 0.1168], ["Ga", 0.1667, 0.6667, 0.156], ["Ga", 0.3333, 1.0, 0.156], ["Ga", 0.1667, 0.1667, 0.156], ["Ga", 0.3333, 0.5, 0.156], ["Ga", 0.5, 0.8333, 0.156], ["Ga", 0.5, 0.3333, 0.156], ["Ga", 0.6667, 0.6667, 0.156], ["Ga", 0.8333, 1.0, 0.156], ["Ga", 0.6667, 0.1667, 0.156], ["Ga", 0.8333, 0.5, 0.156], ["Ga", 0.0, 0.8333, 0.156], ["Ga", 1.0, 0.3333, 0.156], ["N", 0.0, 0.5, 0.1688], ["N", 0.1667, 0.8333, 0.1688], ["N", 0.0, 0.0, 0.1688], ["N", 0.1667, 0.3333, 0.1688], ["N", 0.3333, 0.6667, 0.1688], ["N", 0.3333, 0.1667, 0.1688], ["N", 0.5, 0.5, 0.1688], ["N", 0.6667, 0.8333, 0.1688], ["N", 0.5, 0.0, 0.1688], ["N", 0.6667, 0.3333, 0.1688], ["N", 0.8333, 0.6667, 0.1688], ["N", 0.8333, 0.1667, 0.1688], ["Ga", 0.0, 0.5, 0.208], ["Ga", 0.1667, 0.8333, 0.208], ["Ga", 0.0, 0.0, 0.208], ["Ga", 0.1667, 0.3333, 0.208], ["Ga", 0.3333, 0.6667, 0.208], ["Ga", 0.3333, 0.1667, 0.208], ["Ga", 0.5, 0.5, 0.208], ["Ga", 0.6667, 0.8333, 0.208], ["Ga", 0.5, 0.0, 0.208], ["Ga", 0.6667, 0.3333, 0.208], ["Ga", 0.8333, 0.6667, 0.208], ["Ga", 0.8333, 0.1667, 0.208], ["N", 0.1667, 0.6667, 0.2208], ["N", 0.3333, 1.0, 0.2208], ["N", 0.1667, 0.1667, 0.2208], ["N", 0.3333, 0.5, 0.2208], ["N", 0.5, 0.8333, 0.2208], ["N", 0.5, 0.3333, 0.2208], ["N", 0.6667, 0.6667, 0.2208], ["N", 0.8333, 1.0, 0.2208], ["N", 0.6667, 0.1667, 0.2208], ["N", 0.8333, 0.5, 0.2208], ["N", 0.0, 0.8333, 0.2208], ["N", 1.0, 0.3333, 0.2208], ["H", 0.3333, 1.0, 0.2412], ["H", 0.1667, 0.1667, 0.2412], ["H", 0.3333, 0.5, 0.2412], ["H", 0.5, 0.8333, 0.2412], ["H", 0.6667, 0.6667, 0.2412], ["H", 0.6667, 0.1667, 0.2412], ["H", 0.8333, 0.5, 0.2412], ["H", 0.0, 0.8333, 0.2412], ["H", 1.0, 0.3333, 0.2412], ["Sr", 0.0858, 0.2702, 0.8802], ["O", 0.6752, 0.8891, 0.9104], ["O", 0.7322, 0.9706, 0.6598], ["Sr", 0.4008, 0.488, 0.7626], ["Al", 0.4127, 0.4239, 0.878], ["Sr", 0.2659, 0.6235, 0.8572], ["O", 0.0058, 0.8068, 0.7214], ["O", 0.5261, 0.76, 0.696], ["Sr", 0.7705, 0.2188, 0.7658], ["O", 0.0397, 0.9867, 0.5998], ["O", 0.9097, 0.1004, 0.7614], ["O", 0.6325, 0.5331, 0.7363], ["Al", 0.3357, 0.665, 0.6958], ["Al", 0.1681, 0.5625, 0.7943], ["O", 0.7781, 0.8148, 0.7595], ["O", 0.308, 0.2302, 0.7596], ["O", 0.9988, 0.4858, 0.6001], ["Sr", 0.0717, 0.6427, 0.7452], ["Sr", 0.3338, 0.9502, 0.94], ["O", 0.112, 0.7936, 0.9621], ["O", 0.3554, 0.4623, 0.9076], ["Sr", 0.6303, 0.4034, 0.8155], ["O", 0.7004, 0.3836, 0.8885], ["O", 0.2745, 0.7613, 0.713], ["Sr", 0.0315, 0.4579, 0.6705], ["O", 0.4231, 0.3188, 0.6433], ["O", 0.5517, 0.5607, 0.9625], ["Al", 0.9925, 0.1548, 0.9526], ["Al", 0.5267, 0.6892, 0.6087], ["Al", 0.1571, 0.1661, 0.6827], ["O", 0.514, 0.531, 0.5975], ["Sr", 0.9026, 0.4052, 0.8546], ["O", 0.6549, 0.8519, 0.5977], ["Sr", 0.89, 0.6055, 0.9454], ["O", 0.1479, 0.3027, 0.9639], ["O", 0.8369, 0.1434, 0.9658], ["Sr", 0.6287, 0.0064, 0.8731], ["Sr", 0.5108, 0.2597, 0.7328], ["Al", 0.8441, 0.3345, 0.6108], ["O", 0.3309, 0.2096, 0.6941], ["O", 0.5398, 0.0333, 0.9641], ["O", 0.6737, 0.3724, 0.9609], ["Sr", 0.4474, 0.3299, 0.9384], ["Sr", 0.4435, 0.9481, 0.8076], ["Al", 0.7306, 0.6367, 0.765], ["O", 0.8629, 0.149, 0.8534], ["O", 0.8238, 0.5778, 0.8466], ["O", 0.3664, 0.7101, 0.96], ["O", 0.3011, 0.422, 0.8537], ["Sr", 0.9207, 0.8138, 0.6378], ["O", 0.6861, 0.3249, 0.5993], ["O", 0.6062, 0.1081, 0.7296], ["Sr", 0.4994, 0.5089, 0.6945], ["Sr", 0.7116, 0.183, 0.6874], ["Sr", 0.6003, 0.0344, 0.6261], ["O", 0.5833, 0.555, 0.8701], ["O", 0.1124, 0.0322, 0.6579], ["Sr", 0.0822, 0.0137, 0.755], ["O", 0.0222, 0.6869, 0.6587], ["O", 0.378, 0.2989, 0.8138], ["O", 0.3076, 0.52, 0.717], ["O", 0.8702, 0.6177, 0.7766], ["Sr", 0.6578, 0.484, 0.629], ["Sr", 0.1825, 0.4995, 0.9346], ["O", 0.0112, 0.9977, 0.8615], ["Al", 0.456, 0.232, 0.6693], ["Sr", 0.1905, 0.8891, 0.6876], ["Sr", 0.843, 0.8952, 0.7128], ["Al", 0.2589, 0.3567, 0.8209], ["O", 0.5339, 0.2084, 0.7831], ["O", 0.3982, 0.2606, 0.884], ["O", 0.3952, 0.9616, 0.5964], ["O", 0.5382, 0.6688, 0.6426], ["O", 0.4463, 0.0777, 0.6578], ["O", 0.1035, 0.2036, 0.8251], ["Sr", 0.0698, 0.3179, 0.7322], ["Sr", 0.8345, 0.5792, 0.6993], ["O", 0.1255, 0.2908, 0.6665], ["Sr", 0.6126, 0.7239, 0.8273], ["O", 0.983, 0.4679, 0.9612], ["O", 0.0763, 0.4808, 0.8883], ["O", 0.3578, 0.6606, 0.5994], ["O", 0.6163, 0.3552, 0.6842], ["Al", 0.5396, 0.2265, 0.8809], ["O", 0.9156, 0.4024, 0.7122], ["O", 0.0924, 0.5829, 0.8246], ["O", 0.5346, 0.1636, 0.8486], ["O", 0.7414, 0.7179, 0.6765], ["O", 0.2718, 0.6259, 0.6626], ["O", 0.1643, 0.2934, 0.5997], ["O", 0.6043, 0.5789, 0.7912], ["O", 0.9601, 0.9861, 0.9626], ["Al", 0.6346, 0.7926, 0.6673], ["O", 0.844, 0.932, 0.8126], ["O", 0.8341, 0.6605, 0.6003], ["O", 0.2703, 0.7302, 0.7789], ["O", 0.2421, 0.0083, 0.8003], ["O", 0.6332, 0.956, 0.7825], ["O", 0.522, 0.1068, 0.9058], ["Al", 0.9432, 0.0651, 0.8364], ["Sr", 0.7376, 0.236, 0.9347], ["Sr", 0.9966, 0.7383, 0.8147], ["Sr", 0.6354, 0.8949, 0.9557], ["Al", 0.7427, 0.5559, 0.8777], ["Sr", 0.3008, 0.4455, 0.6342], ["O", 0.4784, 0.8218, 0.8448], ["Al", 0.3619, 0.1783, 0.7882], ["Sr", 0.9675, 0.1333, 0.6307], ["O", 0.8304, 0.2951, 0.6444], ["Sr", 0.9119, 0.9285, 0.9051], ["Sr", 0.2784, 0.1025, 0.6198], ["O", 0.8259, 0.1765, 0.5976], ["O", 0.9787, 0.1639, 0.9189], ["O", 0.0556, 0.109, 0.7116], ["Al", 0.7898, 0.953, 0.7797], ["Sr", 0.1923, 0.7054, 0.6239], ["O", 0.0475, 0.4427, 0.7713], ["Sr", 0.2534, 0.0989, 0.8457], ["Sr", 0.5809, 0.6516, 0.9174], ["O", 0.8098, 0.6699, 0.9053], ["O", 0.2864, 0.5031, 0.8034], ["Sr", 0.4801, 0.8685, 0.7419], ["O", 0.319, 0.1331, 0.9625]]}, "definitions": "The barrier for holes is the channel's valence edge less the insulator's, and that for electrons is the insulator's conduction edge less the channel's. By our own rule, the glass's valence edge passes over one filled level for every 20 anions, which in oxides usually puts it 0.2 to 0.7 eV under the highest, and with nitrogen can put it further. Its conduction edge passes over up to as many empty levels that are spread over fewer than ten atoms.", "run_times": ["r²SCAN and HSE06 on the channel's crystal (4 atoms): 11 s on 16 vCPUs (Intel Xeon).", "melt, quench and vibrations of the glass with PET-MAD, 6 runs (114 atoms): 2,126 to 2,203 s each on 4 vCPUs (AMD EPYC).", "r²SCAN relaxation of the glass in the DFT code, 6 runs (114 atoms): 162 to 556 s each on 16 vCPUs (AMD EPYC, Intel Xeon).", "levels of the glass in the DFT code, once with HSE06 and twice with dielectric-dependent PBE0, 6 runs (114 atoms): 250 to 429 s each on 16 vCPUs (AMD EPYC).", "melt and quench of the insulator on the channel with PET-MAD, 10 runs (291 atoms): 1,224 to 3,970 s each on 16 vCPUs (AMD EPYC).", "r²SCAN relaxation of the stack in the DFT code, 10 runs (381 atoms): 335 to 844 s each on 16 vCPUs (AMD EPYC, Intel Xeon)."]}